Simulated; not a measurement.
{"formula": "Hg0.886Zn0.114Te", "space_group": "F-43m", "property": "random alloy", "of": {"alloy": "Hg1-xZnxTe", "x": 0.114}, "method": {"name": "r²SCAN+rVV10 on a special quasirandom cell of 70 atoms, at 0 K and without the entropy of mixing; the gap is HSE06's without spin–orbit coupling, self-consistent on one k-point, plus what a dense mesh adds in the end members, and with degenerate band edges averaged", "program": "The DFT code, and icet 4.0 for the arrangement", "known_error": "In our tests on 14 alloys of tetrahedral semiconductors, the gap (with spin–orbit coupling, where that was calculated) was on average 0.2 eV narrower than the measured one (mostly at low temperature); and six alloys' interaction parameters lay on average 0.03 eV from those fitted to phase diagrams, usually above."}, "notes": ["The gap with spin–orbit coupling is HSE06's, less the 0.25 eV that the coupling takes from the end members' gaps in r²SCAN+rVV10, in proportion.", "HgTe's gap counts as negative, since its bands are inverted.", "The cell holds only 4 Zn atoms, so it is a rough stand-in for a random alloy, above all for the bowing.", "The distances are means over each shared site's 4 nearest atoms.", "The formation energy is relative to solid Hg, hcp Zn and trigonal Te.", "Our list of phases has no other structure of this formula, so none was compared."], "values": {"band_gap_eV": 0.16, "band_gap_with_spin_orbit_eV": 0, "gap_type": "direct", "valence_top_at": "Γ", "conduction_bottom_at": "Γ", "bowing_at_this_x_eV": 0.23, "end_members_gaps_in_this_structure_eV": {"HgTe": -0.09, "ZnTe": 2.32}, "mixing_energy_meV_per_atom": 3.5, "interaction_parameter_eV_per_shared_site": 0.069, "formation_energy_eV_per_atom": -0.2, "density_g_per_cm3": 7.66, "volume_Å3_per_atom": 33.88, "volume_above_vegards_law_percent": -0.2, "mean_nearest_neighbour_distances_Å": {"Hg–Te": 2.82, "Zn–Te": 2.65}}, "structure": {"cell": {"a": 6.471}, "sites": [[{"Hg": 0.886, "Zn": 0.114}, "4a", 0, 0, 0], ["Te", "4c", 0.25, 0.25, 0.25]], "relaxed_in": "r²SCAN+rVV10", "starting_structure": "one between the relaxed HgTe and ZnTe, both begun in the structure of HgTe, which is a measured one from the Crystallography Open Database"}, "ground_state": {"method": "r²SCAN+rVV10", "program": "dft", "energy_above_hull_meV_per_atom": 3}, "notes_on_the_results": {"notes": ["With the coupling the bands are inverted, the s-like level lying 0.09 eV below the p-like top.", "The structure is the supercell's average, in HgTe's symmetry, and the atoms lie up to 0.23 Å from its sites. A learned potential took the relaxation's first steps, and DFT finished it."]}, "run_times": {"this_property": ["r²SCAN+rVV10 single point, 8 runs (2 atoms): from 4 s (9×9×9 k-mesh, light settings) to 38 s (9×9×9 k-mesh, spin-polarised, light settings) on 4 vCPUs (Intel Xeon), summing to 90 s.", "r²SCAN+rVV10 relaxation, 3 runs (2 atoms): from 5 s (6×6×6 k-mesh, 4 steps) to 98 s (11×11×11 k-mesh, 7 steps) on 4 vCPUs, summing to 1.9 min.", "r²SCAN+rVV10 relaxation (70 atoms, 2×2×2 k-mesh, 4 steps): 15 min on 16 vCPUs (Intel Xeon).", "r²SCAN+rVV10 single point with band energies, 7 runs (2 atoms): from 2 s (6×6×6 k-mesh, bands at 45 k-points) to 19 s (9×9×9 k-mesh, bands at 108 k-points) on 4 vCPUs, summing to 49 s.", "r²SCAN+rVV10 single point with band energies (70 atoms, 1 k-point, bands at 5 k-points): 9.0 min on 16 vCPUs (Intel Xeon).", "r²SCAN+rVV10 single point with density of states (2 atoms, 2,000 k-points): 17 s on 4 vCPUs (Intel Xeon).", "r²SCAN+rVV10+SOC single point with density of states (2 atoms, 2,000 k-points): 9 s on 16 vCPUs (Intel Xeon).", "r²SCAN+rVV10+SOC single point with band energies, 3 runs (2 atoms): from 12 s (35 k-points, bands at 5 k-points) to 50 s (2,000 k-points, bands at 8 k-points) on 4 vCPUs (Intel Xeon), summing to 76 s.", "The learned potential PET-MAD, first guess at the structure, which DFT may not use (2 atoms): 9 s on 4 vCPUs (Intel Xeon).", "The learned potential PET-MAD, relaxations of the shaken end members, with the choice of their supercell (70 atoms): 25 s on 4 vCPUs (Intel Xeon).", "HSE06 single point with band energies, 4 runs (2 atoms, bands at 5 k-points): from 8 s (35 k-points) to 25 s (6×6×6 k-mesh) on 16 vCPUs (AMD EPYC), summing to 58 s.", "icet and the learned potential PET-MAD, search for a special quasirandom structure, and its relaxation to start DFT from (70 atoms): 28 s on 4 vCPUs (Intel Xeon).", "HSE06 single point with unfolded bands (70 atoms, 1 k-point, bands at 2 k-points): 29 min on 32 vCPUs (Intel Xeon).", "Together these used 23 vCPU-hours.", "Of these, the runs added for a random alloy's supercell used 23 vCPU-hours.", "Its runs, timed or not, include those on its pure end members."]}}